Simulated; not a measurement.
{"material": "amorphous SiO₂/largely crystalline HfO₂ with an oxide layer of 75% Be and 25% Ta", "family": "dipole layers between amorphous silica and largely crystalline hafnia", "design": {"dopant": "Be", "codopant": "Ta", "share": 25}, "added_cations_1e14_per_cm2": {"Be": 5.44, "Ta": 1.81}, "method": "Learned potentials made this structure. NEP89 quenched the two films, and PET-MAD relaxed them, and then, with every mass set to 25 u, melted the middle of the stack at 5000 K, held it at 3200 K for 4.5 ps, cooled it to 1400 K in 9 ps and then to 100 K, and relaxed it. r²SCAN at 500 eV (PAW, Γ point, dipole correction) then relaxed it for up to 12 steps, towards 0.12 eV/Å. Atoms tagged 0 stayed where the potentials put them, and those tagged 2 moved as one body. The undoped stacks' and crystalline oxides' values were calculated beforehand in the DFT code, with the same PAW files. A threshold shift is the vacuum step of a blank, which is the same stack with a layer of HfO₂, less this stack's.", "check_against_measurements": "This method missed its check: for six elements, differences between mean shifts were 0.32 V off, where 0.25 was allowed and predicting no change gives 0.44. That supports a large change's direction, and not its size. The other quantities are unchecked. No measured shift was compared for Be.", "limits": "There is no silicon channel, gate metal or fixed charge, and the layer was put at the interface by hand. The potentials have no explicit long-range electrostatics. PET-MAD's energies favour large dipoles more than r²SCAN's do, so it probably exaggerates differences between layers. The slab's free faces can set its gap. The melt's height is fixed by an assumed volume for each oxide, which the added thickness mostly repeats.", "note": "This is one small glass. Its step scatters from glass to glass by 0.6 to 1.2 V, depending on the layer, so only the mean of many is a prediction. A state's shares are as the DFT code divides it among the atoms, and another division would give other shares.", "zero_of_the_shifts": "The blank only adds HfO₂ to HfO₂, which should shift nothing, yet its vacuum step lies 0.26 ± 0.05 V from that of the stack with no layer, for an unknown cause. So the zero of these shifts is unsure by about that much, and those from the blank were mostly more negative than the measured ones.", "threshold_shift_of_all_cells_V": {"mean": 0.172, "standard_error": 0.075, "cells": 128, "mean_from_the_stack_with_no_layer": 0.437}, "r2SCAN": {"vacuum_step_hafnia_less_silica_eV": -2.011, "slab_gap_eV": 4.0, "highest_filled_state_shares": {"O": 0.95, "Si": 0.04, "Hf": 0.0, "Ta": 0.0, "Be": 0.02}, "lowest_empty_state_shares": {"O": 0.35, "Si": 0.01, "Hf": 0.59, "Ta": 0.05, "Be": 0.0}, "threshold_shift_V": 0.645, "largest_force_left_eV_per_angstrom": 0.111, "dopants": {"Be": {"effective_coordination_number": 3.38, "oxygen_bond_angstrom": 1.579, "share_of_its_oxygens_on_Si": 0.5, "share_of_its_oxygens_on_Hf": 0.6}, "Ta": {"effective_coordination_number": 4.08, "oxygen_bond_angstrom": 1.87, "share_of_its_oxygens_on_Si": 0.33, "share_of_its_oxygens_on_Hf": 0.56}}, "Si_O_Si_bridges": 39, "oxygens_on_one_Si": 18, "O_O_bonds": 0}, "structure_from_the_learned_potentials": {"cell_angstrom": [10.5, 10.5, 28.0], "elements": "O O O O O Si Si O Si Si Si Si O O O O O O Si O O O Si O Si Si O Si Si O O O O O O Si O O O O Si O O O O Si Si Si O O O Si Si Si O O O O O O O Si O O O Si O O Si Si O O Hf O O O Hf Hf O O O O Hf O O Hf O O Hf O Hf O O O Hf O O O O O Hf Hf O O O O O O O Hf O O O O O O O Hf Hf Hf Hf O O O O O Hf O O Hf Hf O O Hf Hf O O Hf Hf O Hf Hf O O O Ta O O Be Be O O Ta Be Be Be O O Be O O O O", "tags": "0001110111010010110000111011001110100011000101001010110000100111100011111221121121211121112222111222211222222112111211222111222222121121121112211111111111111111111", "positions_angstrom": [[0.65, 7.372, 8.629], [7.923, 1.244, 8.858], [8.606, 9.774, 5.845], [2.875, 2.902, 15.521], [3.163, 10.078, 10.534], [8.106, 6.684, 9.918], [7.054, 9.508, 6.288], [7.569, 5.98, 14.005], [8.096, 2.804, 9.219], [6.849, 5.744, 12.596], [3.577, 5.791, 7.22], [2.573, 1.345, 15.451], [9.646, 9.429, 8.153], [1.666, 3.479, 5.293], [9.021, 7.969, 10.125], [0.365, 2.667, 7.391], [0.863, 4.823, 10.044], [3.132, 5.46, 11.297], [6.63, 6.561, 7.023], [2.725, 1.775, 6.915], [2.504, 6.864, 6.621], [7.392, 6.573, 8.468], [4.679, 9.834, 14.114], [1.432, 1.291, 11.465], [6.361, 3.081, 11.665], [6.426, 0.661, 8.595], [5.612, 0.352, 9.987], [10.032, 4.316, 10.754], [10.016, 9.482, 6.585], [9.395, 3.806, 5.52], [9.416, 2.935, 10.148], [8.91, 5.362, 10.258], [5.06, 8.291, 10.544], [0.58, 0.2, 6.402], [4.859, 3.506, 12.089], [1.262, 1.297, 7.404], [8.175, 3.65, 7.833], [7.003, 2.709, 5.594], [6.713, 3.119, 10.077], [7.108, 6.765, 11.253], [0.353, 3.848, 6.244], [1.536, 0.612, 8.833], [5.041, 6.431, 7.312], [4.854, 9.994, 12.518], [3.737, 4.37, 6.474], [10.108, 8.024, 18.146], [5.783, 1.675, 5.903], [3.136, 2.977, 5.909], [10.306, 4.198, 12.346], [4.432, 2.27, 5.176], [0.155, 8.896, 15.319], [7.929, 3.869, 6.247], [2.472, 4.686, 9.992], [1.67, 0.144, 10.369], [6.676, 9.743, 7.861], [6.801, 7.912, 6.118], [5.627, 1.62, 7.538], [6.175, 0.134, 5.462], [8.599, 3.419, 17.31], [0.434, 5.36, 6.861], [0.163, 8.031, 6.168], [10.301, 8.566, 9.352], [0.618, 9.396, 10.465], [7.313, 4.263, 12.253], [0.203, 9.396, 18.716], [0.928, 6.899, 7.074], [2.892, 5.455, 8.652], [7.207, 5.324, 6.136], [4.699, 9.806, 10.879], [3.71, 4.574, 12.542], [2.845, 3.139, 10.111], [7.463, 0.97, 16.622], [0.681, 3.306, 13.862], [1.515, 0.213, 20.811], [10.259, 8.319, 22.821], [6.753, 6.673, 19.06], [8.678, 4.557, 15.423], [3.262, 1.63, 21.294], [6.844, 3.328, 15.408], [9.834, 0.878, 16.753], [6.763, 0.26, 22.766], [1.149, 1.319, 14.426], [10.26, 6.878, 21.297], [3.708, 5.206, 14.071], [4.646, 3.882, 17.441], [8.372, 5.08, 18.747], [5.01, 7.993, 21.007], [3.319, 9.351, 18.563], [0.151, 2.85, 17.564], [3.434, 0.231, 14.699], [5.011, 9.466, 22.396], [8.522, 5.465, 20.812], [3.261, 0.261, 22.767], [8.508, 7.991, 21.01], [6.387, 2.729, 17.346], [3.3, 1.382, 19.24], [0.59, 7.168, 17.147], [6.757, 8.319, 22.824], [5.011, 2.744, 21.004], [6.763, 5.509, 22.766], [5.012, 4.216, 22.395], [1.52, 5.614, 18.421], [7.667, 8.188, 15.329], [10.264, 5.51, 22.771], [3.262, 5.511, 22.769], [3.262, 8.321, 22.822], [8.522, 0.213, 20.812], [1.514, 5.463, 20.812], [10.264, 0.259, 22.769], [6.901, 7.699, 16.995], [6.859, 1.255, 19.078], [8.512, 2.742, 21.009], [3.25, 6.354, 19.182], [8.071, 5.899, 16.933], [10.21, 1.491, 19.092], [1.511, 7.991, 21.01], [6.638, 4.093, 18.888], [1.84, 0.065, 18.715], [3.26, 6.881, 21.296], [6.759, 6.88, 21.297], [1.512, 9.466, 22.396], [6.068, 9.458, 17.524], [0.213, 3.971, 15.736], [10.312, 4.4, 18.791], [5.016, 0.217, 20.811], [10.263, 3.069, 22.818], [8.512, 9.465, 22.396], [6.76, 3.07, 22.82], [1.514, 2.742, 21.007], [1.514, 4.215, 22.396], [8.591, 0.295, 18.376], [3.264, 3.069, 22.821], [4.471, 8.296, 14.635], [5.028, 5.522, 18.573], [6.761, 1.632, 21.296], [8.615, 8.693, 17.879], [5.971, 0.067, 14.816], [8.515, 4.215, 22.396], [4.862, 0.096, 18.741], [5.002, 1.215, 17.071], [7.427, 1.611, 14.348], [10.263, 1.628, 21.295], [5.013, 5.466, 20.81], [2.797, 5.531, 16.713], [9.769, 6.357, 14.931], [10.247, 0.111, 15.097], [1.965, 3.654, 17.951], [5.276, 6.102, 12.466], [0.471, 7.284, 15.48], [3.147, 3.845, 16.818], [5.126, 6.67, 16.811], [8.796, 0.126, 14.017], [3.594, 6.625, 15.291], [8.463, 7.127, 14.64], [6.103, 0.16, 16.409], [2.319, 2.514, 11.387], [2.43, 3.435, 12.731], [6.767, 1.782, 12.514], [5.482, 7.137, 11.311], [10.051, 6.801, 19.22], [1.86, 0.862, 16.836], [1.95, 7.195, 14.888], [9.144, 2.777, 14.272]]}, "structure_after_r2SCAN": {"cell_angstrom": [10.5, 10.5, 28.0], "elements": "O O O O O Si Si O Si Si Si Si O O O O O O Si O O O Si O Si Si O Si Si O O O O O O Si O O O O Si O O O O Si Si Si O O O Si Si Si O O O O O O O Si O O O Si O O Si Si O O Hf O O O Hf Hf O O O O Hf O O Hf O O Hf O Hf O O O Hf O O O O O Hf Hf O O O O O O O Hf O O O O O O O Hf Hf Hf Hf O O O O O Hf O O Hf Hf O O Hf Hf O O Hf Hf O Hf Hf O O O Ta O O Be Be O O Ta Be Be Be O O Be O O O O", "tags": "0001110111010010110000111011001110100011000101001010110000100111100011111221121121211121112222111222211222222112111211222111222222121121121112211111111111111111111", "positions_angstrom": [[0.65, 7.372, 8.629], [7.923, 1.244, 8.858], [8.606, 9.774, 5.845], [2.845, 2.98, 15.372], [3.154, 10.013, 10.466], [8.126, 6.699, 9.891], [7.054, 9.508, 6.288], [7.569, 6.005, 13.898], [8.084, 2.804, 9.204], [6.828, 5.743, 12.511], [3.577, 5.791, 7.22], [2.579, 1.414, 15.293], [9.646, 9.429, 8.153], [1.666, 3.479, 5.293], [9.024, 7.983, 10.131], [0.365, 2.667, 7.391], [0.861, 4.734, 9.964], [3.094, 5.454, 11.249], [6.63, 6.561, 7.023], [2.725, 1.775, 6.915], [2.504, 6.864, 6.621], [7.392, 6.573, 8.468], [4.69, 9.88, 14.004], [1.468, 1.265, 11.445], [6.348, 3.085, 11.585], [6.426, 0.661, 8.595], [5.598, 0.366, 9.965], [10.028, 4.319, 10.715], [10.016, 9.482, 6.585], [9.395, 3.806, 5.52], [9.37, 2.934, 10.178], [8.935, 5.385, 10.22], [5.074, 8.278, 10.443], [0.58, 0.2, 6.402], [4.857, 3.508, 12.021], [1.262, 1.297, 7.404], [8.175, 3.65, 7.833], [7.003, 2.709, 5.594], [6.678, 3.153, 10.001], [7.101, 6.767, 11.194], [0.353, 3.848, 6.244], [1.536, 0.612, 8.833], [5.041, 6.431, 7.312], [4.852, 9.997, 12.417], [3.737, 4.37, 6.474], [10.108, 8.1, 17.938], [5.783, 1.675, 5.903], [3.136, 2.977, 5.909], [10.317, 4.29, 12.308], [4.432, 2.27, 5.176], [0.182, 8.96, 15.153], [7.929, 3.869, 6.247], [2.469, 4.644, 9.951], [1.676, 0.117, 10.349], [6.676, 9.743, 7.861], [6.801, 7.912, 6.118], [5.627, 1.62, 7.538], [6.175, 0.134, 5.462], [8.605, 3.489, 17.14], [0.434, 5.36, 6.861], [0.163, 8.031, 6.168], [10.303, 8.568, 9.347], [0.616, 9.383, 10.467], [7.298, 4.261, 12.19], [0.182, 9.474, 18.533], [0.928, 6.899, 7.074], [2.892, 5.455, 8.652], [7.207, 5.324, 6.136], [4.694, 9.781, 10.797], [3.703, 4.564, 12.465], [2.886, 3.11, 10.061], [7.473, 1.041, 16.446], [0.72, 3.38, 13.788], [1.516, 0.292, 20.61], [10.26, 8.397, 22.62], [6.752, 6.749, 18.867], [8.687, 4.621, 15.251], [3.263, 1.708, 21.093], [6.858, 3.384, 15.229], [9.84, 0.921, 16.571], [6.765, 0.339, 22.565], [1.179, 1.384, 14.272], [10.261, 6.957, 21.096], [3.714, 5.195, 13.984], [4.64, 3.941, 17.268], [8.375, 5.155, 18.556], [5.012, 8.072, 20.806], [3.319, 9.421, 18.338], [0.156, 2.932, 17.394], [3.455, 0.301, 14.57], [5.013, 9.545, 22.195], [8.524, 5.543, 20.611], [3.262, 0.339, 22.566], [8.509, 8.069, 20.809], [6.392, 2.807, 17.167], [3.302, 1.44, 19.041], [0.595, 7.24, 16.953], [6.759, 8.398, 22.623], [5.012, 2.823, 20.803], [6.764, 5.588, 22.565], [5.013, 4.294, 22.194], [1.518, 5.687, 18.249], [7.66, 8.242, 15.111], [10.265, 5.588, 22.57], [3.263, 5.59, 22.568], [3.263, 8.399, 22.621], [8.524, 0.292, 20.611], [1.515, 5.542, 20.611], [10.265, 0.337, 22.568], [6.904, 7.764, 16.778], [6.865, 1.341, 18.892], [8.513, 2.82, 20.808], [3.256, 6.441, 18.999], [8.1, 5.985, 16.748], [10.204, 1.566, 18.906], [1.512, 8.07, 20.81], [6.642, 4.173, 18.702], [1.842, 0.123, 18.525], [3.261, 6.959, 21.095], [6.76, 6.959, 21.096], [1.513, 9.544, 22.196], [6.082, 9.523, 17.349], [0.231, 4.095, 15.616], [10.315, 4.479, 18.619], [5.017, 0.296, 20.61], [10.265, 3.147, 22.618], [8.513, 9.543, 22.195], [6.761, 3.149, 22.619], [1.516, 2.82, 20.806], [1.515, 4.293, 22.195], [8.607, 0.352, 18.178], [3.265, 3.148, 22.62], [4.48, 8.358, 14.546], [5.026, 5.587, 18.388], [6.762, 1.71, 21.095], [8.619, 8.757, 17.652], [5.988, 0.112, 14.679], [8.516, 4.294, 22.195], [4.866, 0.161, 18.547], [5.016, 1.282, 16.888], [7.466, 1.632, 14.22], [10.264, 1.707, 21.094], [5.014, 5.544, 20.609], [2.797, 5.609, 16.565], [9.788, 6.431, 14.735], [10.271, 0.169, 14.91], [1.968, 3.728, 17.798], [5.258, 6.111, 12.384], [0.486, 7.35, 15.278], [3.141, 3.915, 16.664], [5.154, 6.695, 16.621], [8.806, 0.152, 13.852], [3.598, 6.669, 15.132], [8.481, 7.18, 14.455], [6.116, 0.231, 16.255], [2.352, 2.481, 11.327], [2.445, 3.417, 12.649], [6.768, 1.778, 12.402], [5.487, 7.141, 11.232], [10.042, 6.889, 19.022], [1.856, 0.943, 16.673], [1.959, 7.225, 14.693], [9.201, 2.787, 14.182]]}, "run_times": ["melt and quench of 2 cells with the learned potential PET-MAD, 64 runs (163 atoms): 3,108 to 7,064 s each on 4 vCPUs (AMD EPYC).", "r²SCAN relaxation, 128 runs (163 atoms): 104 to 1,560 s each on 16 vCPUs (AMD EPYC, Intel Xeon).", "HSE06 single point, 4 runs (163 atoms): 369 to 661 s each on 16 vCPUs (AMD EPYC, Intel Xeon)."]}